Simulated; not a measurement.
{"formula": "Ca3Pd2Ag", "space_group": "Cmmm", "property": "plasma frequency and Fermi velocity", "method": {"name": "r²SCAN", "program": "The DFT code and BoltzTraP2 26.3.1", "known_error": "In our tests on 28 metals, its plasma frequencies missed the measured ones by 13% in the median and were mostly too high, most of all in the magnets Fe and FeSn, at 1.7 and 2.6 times the measured."}, "notes": ["BoltzTraP2 interpolated the bands from 637 irreducible k-points. The sums over the Fermi surface are at 300 K, without spin–orbit coupling. The plasma frequency is Drude's, unscreened. All electrons are taken to have one mean free path λ, which isn't calculated. Correlations that make electrons heavier are left out."], "structure": {"cell": {"a": 5.052, "b": 15.083, "c": 3.565}, "sites": [["Ca", "2a", 0, 0, 0], ["Ca", "4i", 0, 0.3264, 0], ["Pd", "4j", 0, 0.1626, 0.5], ["Ag", "2c", 0.5, 0, 0.5]], "relaxed_in": "r²SCAN", "starting_structure": "a calculated one from the Alexandria database"}, "values": {"plasma_frequency_eV": 4.92, "rms_fermi_velocity_1e5_m_per_s": 8.81, "resistivity_times_mean_free_path_1e-16_ohm_m2": 18.8, "lowest_plasma_frequency_eV": 4.78, "highest_plasma_frequency_eV": 5.01, "resistivity_times_mean_free_path_along_best_axis_1e-16_ohm_m2": 17.3, "resistivity_times_mean_free_path_along_worst_axis_1e-16_ohm_m2": 20.5}, "ground_state": {"method": "r²SCAN", "program": "dft", "energy_above_hull_meV_per_atom": 23, "magnetic_order": "none"}, "notes_on_the_results": {"notes": ["The plasma frequency is 5.01 eV along a, 4.98 along c and 4.78 along b, with a root mean square of 4.92. On their own k-mesh, these sums have 0.27 states per eV and atom at the Fermi level.", "The resistivity times λ is 17.3 × 10⁻¹⁶ Ω m² along c, 18.7 along a and 20.5 along b, with a harmonic mean of 18.8."]}, "run_times": {"this_property": ["r²SCAN single point with band energies (6 atoms, 320 k-points, bands at 100 k-points): 18 s on 4 vCPUs (AMD EPYC).", "r²SCAN single point with band energies, 4 runs (6 atoms, 320 k-points): from 7 s (bands at 238 k-points) to 12 s (bands at 320 k-points) on 16 vCPUs (AMD EPYC), summing to 40 s.", "BoltzTraP2, band interpolation and Boltzmann transport, 3 runs (6 atoms, 5 bands): from 8 s (100 irreducible k-points) to 14 s (637 irreducible k-points) on 4 vCPUs (AMD EPYC), summing to 33 s.", "Together these used 14 vCPU-minutes."]}}